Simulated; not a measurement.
{"formula": "Co2MnSi", "space_group": "Fm-3m", "property": "magnetic moments under pressure", "method": {"name": "r²SCAN, from cells of slightly less and more volume with the shape and atoms relaxed, at 0 K", "program": "dft", "known_error": "In our tests of r²SCAN on three strongly magnetic metals, the net moment's fall with pressure was within 12% of the measured one in two of them, but three times too small in YFe₂, and in 29 crystals whose d ln m/d ln V was 1 or more, another meta-GGA found no magnetic order in half, and typically differed by a factor of two in the rest."}, "notes": ["The remaining notes are on the crystal's structure and ground state.", "r²SCAN can give a metal moments that are too large, or that the real one lacks, and can choose the wrong order."], "structure": {"cell": {"a": 5.584}, "sites": [["Co", "8c", 0.25, 0.25, 0.25], ["Mn", "4a", 0, 0, 0], ["Si", "4b", 0.5, 0.5, 0.5]], "relaxed_in": "r²SCAN", "starting_structure": "a calculated one from the Materials Project"}, "values": {"log_moment_slope_with_log_volume": 0.27, "hydrostatic_bulk_modulus_GPa": 237}, "ground_state": {"method": "r²SCAN", "program": "dft", "energy_above_hull_meV_per_atom": 0, "magnetic_order": "ferromagnetic"}, "notes_on_the_results": {"notes": ["With 2% less and more volume (steps of 0.02 in ln V), and the shape and atoms relaxed, in the same magnetic order, the pressure changes by +4.95 and −4.51 GPa, which is a bulk modulus of 237 GPa.", "The integral of the spin density's size, which is 1.43 μB per atom, changes by −0.53% when squeezed and by +0.54% when stretched, so d ln m/d ln V is 0.27. The net moment doesn't change."]}, "run_times": {"this_property": ["r²SCAN relaxation in a fixed cell, 3 runs (4 atoms, 17×17×17 k-mesh, spin-polarised, 1 step): 6 to 12 s each on 16 vCPUs, summing to 26 s."]}}